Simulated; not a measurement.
{"material": "amorphous SiO₂/largely crystalline HfO₂ with an oxide layer of 75% Pa and 25% V", "family": "dipole layers between amorphous silica and largely crystalline hafnia", "design": {"dopant": "V", "codopant": "Pa", "share": 75}, "added_cations_1e14_per_cm2": {"Pa": 5.44, "V": 1.81}, "method": "Learned potentials made this structure. NEP89 quenched the two films, and PET-MAD relaxed them, and then, with every mass set to 25 u, melted the middle of the stack at 5000 K, held it at 3200 K for 4.5 ps, cooled it to 1400 K in 9 ps and then to 100 K, and relaxed it. r²SCAN at 500 eV (PAW, Γ point, dipole correction) then relaxed it for up to 12 steps, towards 0.12 eV/Å. Atoms tagged 0 stayed where the potentials put them, and those tagged 2 moved as one body. The undoped stacks' and crystalline oxides' values were calculated beforehand in the DFT code, with the same PAW files. A threshold shift is the vacuum step of a blank, which is the same stack with a layer of HfO₂, less this stack's.", "check_against_measurements": "This method missed its check: for six elements, differences between mean shifts were 0.32 V off, where 0.25 was allowed and predicting no change gives 0.44. That supports a large change's direction, and not its size. The other quantities are unchecked. No measured shift was compared for Pa. No measured shift was compared for V.", "limits": "There is no silicon channel, gate metal or fixed charge, and the layer was put at the interface by hand. The potentials have no explicit long-range electrostatics. PET-MAD's energies favour large dipoles more than r²SCAN's do, so it probably exaggerates differences between layers. The slab's free faces can set its gap. The melt's height is fixed by an assumed volume for each oxide, which the added thickness mostly repeats.", "note": "This is one small glass. Its step scatters from glass to glass by 0.6 to 1.2 V, depending on the layer, so only the mean of many is a prediction. A state's shares are as the DFT code divides it among the atoms, and another division would give other shares.", "zero_of_the_shifts": "The blank only adds HfO₂ to HfO₂, which should shift nothing, yet its vacuum step lies 0.26 ± 0.05 V from that of the stack with no layer, for an unknown cause. So the zero of these shifts is unsure by about that much, and those from the blank were mostly more negative than the measured ones.", "threshold_shift_of_all_cells_V": {"mean": -0.267, "standard_error": 0.06, "cells": 127, "mean_from_the_stack_with_no_layer": -0.001}, "r2SCAN": {"vacuum_step_hafnia_less_silica_eV": -1.996, "slab_gap_eV": 2.978, "highest_filled_state_shares": {"O": 0.95, "Si": 0.02, "Hf": 0.0, "V": 0.0, "Pa": 0.03}, "lowest_empty_state_shares": {"O": 0.14, "Si": 0.0, "Hf": 0.02, "V": 0.08, "Pa": 0.77}, "threshold_shift_V": 0.627, "largest_force_left_eV_per_angstrom": 0.118, "dopants": {"Pa": {"effective_coordination_number": 5.8, "oxygen_bond_angstrom": 2.2, "share_of_its_oxygens_on_Si": 0.33, "share_of_its_oxygens_on_Hf": 0.5}, "V": {"effective_coordination_number": 3.7, "oxygen_bond_angstrom": 1.702, "share_of_its_oxygens_on_Si": 0.38, "share_of_its_oxygens_on_Hf": 0.0}}, "Si_O_Si_bridges": 40, "oxygens_on_one_Si": 16, "O_O_bonds": 0}, "structure_from_the_learned_potentials": {"cell_angstrom": [10.5, 10.5, 30.0], "elements": "O O Si O O O O Si Si O O Si O O O Si O O Si Si Si O O Si O O O Si O O Si Si O O O O O Si Si O O O Si Si O O Si O O Si O O O O O O O O O Si O Si Si O O O O Si Si O O Si Hf O O O Hf Hf O O O Hf O Hf O Hf Hf O O Hf Hf O O O O Hf O O O O Hf Hf O Hf Hf O O O O O O O O O Hf Hf Hf Hf O O O O O Hf O O Hf O O O O Hf O O O Hf Hf O O O Hf O O O V O O O O Pa O O O O O O Pa O O Pa Pa Pa V O Pa O O O O O O O", "tags": "1000101110101100011011011111001100111011010100010001010111100101000010001122121211112122222221222112121221121122111212221221111111121222112212211111111111111111111111111111", "positions_angstrom": [[8.746, 1.296, 11.268], [0.514, 7.755, 8.137], [7.578, 5.099, 6.176], [5.448, 2.96, 7.53], [0.058, 9.972, 10.918], [6.96, 9.418, 5.959], [6.739, 2.83, 14.45], [7.899, 0.103, 11.974], [3.418, 0.07, 9.569], [1.35, 4.02, 5.591], [3.469, 0.617, 13.976], [0.034, 3.964, 6.576], [2.933, 0.342, 11.084], [3.683, 7.341, 14.707], [3.249, 5.728, 5.822], [6.077, 6.374, 8.43], [7.47, 6.648, 5.602], [9.698, 6.356, 9.711], [10.033, 0.92, 10.335], [3.808, 7.034, 6.586], [5.494, 2.926, 11.064], [6.755, 3.927, 11.31], [5.039, 7.69, 5.757], [7.698, 6.687, 15.621], [0.125, 5.189, 11.81], [8.686, 9.017, 17.611], [5.953, 1.501, 10.5], [0.877, 5.474, 16.212], [6.71, 7.757, 7.863], [0.316, 5.029, 7.767], [6.174, 0.051, 9.807], [2.658, 6.238, 14.058], [4.504, 6.445, 7.96], [2.979, 3.756, 7.663], [7.229, 10.318, 15.852], [4.793, 9.722, 9.706], [6.717, 0.64, 12.914], [4.164, 3.02, 8.487], [9.602, 6.365, 11.335], [5.11, 7.528, 18.651], [4.05, 3.232, 5.339], [1.766, 5.961, 9.857], [5.555, 2.891, 5.924], [10.369, 9.244, 12.384], [9.461, 0.794, 8.77], [3.743, 1.508, 8.895], [9.966, 0.881, 7.24], [7.232, 9.756, 10.738], [0.534, 10.145, 6.928], [2.902, 4.169, 6.072], [2.411, 9.718, 8.667], [6.166, 6.242, 10.005], [6.595, 4.036, 5.412], [4.68, 2.725, 12.478], [0.008, 2.388, 6.964], [10.231, 7.679, 12.036], [5.475, 5.772, 12.502], [2.382, 3.951, 11.605], [0.974, 9.658, 13.494], [0.559, 6.25, 8.778], [9.084, 4.483, 6.01], [6.626, 5.568, 11.392], [1.488, 8.949, 7.581], [4.583, 3.67, 9.911], [8.576, 0.774, 6.43], [6.12, 1.372, 5.748], [6.996, 5.216, 7.711], [7.029, 0.372, 6.685], [1.695, 5.388, 11.412], [2.605, 8.134, 6.696], [6.599, 0.377, 8.309], [6.583, 7.89, 6.238], [9.541, 0.259, 20.485], [0.057, 5.677, 20.328], [6.425, 5.568, 24.653], [1.506, 0.32, 22.847], [1.521, 1.988, 19.226], [2.617, 9.066, 23.129], [8.089, 2.187, 20.908], [9.283, 3.818, 22.648], [2.872, 0.346, 19.106], [9.042, 3.828, 17.245], [8.75, 7.852, 15.235], [9.369, 3.847, 20.552], [3.983, 2.07, 24.617], [3.622, 3.469, 17.114], [0.031, 0.316, 24.234], [4.036, 0.32, 22.653], [9.232, 2.069, 24.608], [2.62, 2.069, 23.138], [7.867, 5.567, 23.125], [9.23, 5.572, 24.604], [6.427, 9.062, 24.654], [2.155, 2.017, 17.134], [1.174, 2.068, 24.661], [5.282, 0.314, 24.238], [4.034, 3.816, 22.654], [8.154, 9.072, 20.993], [7.886, 4.09, 19.076], [6.753, 3.815, 22.846], [1.542, 5.537, 19.001], [5.28, 7.314, 24.231], [7.231, 5.702, 14.479], [5.281, 3.815, 24.239], [7.869, 2.066, 23.131], [8.193, 5.523, 21.134], [5.275, 5.516, 20.274], [1.504, 3.817, 22.848], [4.518, 2.514, 15.636], [5.391, 9.079, 20.637], [9.281, 7.316, 22.642], [6.753, 0.316, 22.844], [8.052, 0.403, 19.178], [5.713, 8.962, 13.99], [6.873, 2.107, 19.136], [0.028, 3.817, 24.237], [4.008, 7.349, 20.473], [2.617, 5.569, 23.131], [1.173, 5.57, 24.655], [9.285, 0.321, 22.646], [5.157, 3.385, 18.604], [4.031, 7.315, 22.647], [6.426, 2.064, 24.657], [4.279, 0.358, 20.542], [2.848, 2.061, 20.971], [0.007, 3.578, 18.691], [1.646, 9.252, 18.912], [2.855, 9.066, 20.933], [0.117, 2.081, 20.752], [2.71, 3.793, 19.111], [1.28, 6.353, 14.918], [0.028, 7.317, 24.229], [0.06, 8.775, 20.168], [1.5, 7.318, 22.837], [3.983, 9.065, 24.604], [7.867, 9.066, 23.123], [4.193, 3.744, 20.555], [0.326, 0.382, 18.875], [6.751, 7.316, 22.836], [1.175, 9.064, 24.654], [9.201, 7.249, 20.576], [9.232, 9.068, 24.599], [3.982, 5.57, 24.609], [5.413, 2.093, 20.755], [8.701, 9.508, 16.017], [7.767, 2.374, 17.271], [2.275, 4.974, 16.96], [8.05, 5.632, 16.864], [9.972, 0.112, 15.771], [5.49, 4.404, 14.183], [2.393, 6.42, 12.475], [7.704, 7.179, 19.167], [0.712, 1.968, 10.645], [1.733, 9.396, 16.882], [1.204, 1.934, 14.067], [2.848, 5.581, 20.966], [1.651, 0.305, 15.344], [4.501, 9.684, 16.106], [8.075, 6.153, 11.784], [6.226, 5.646, 18.316], [2.259, 1.951, 12.241], [6.743, 9.142, 18.913], [5.019, 8.32, 15.297], [8.882, 9.72, 12.909], [5.568, 0.926, 14.591], [5.57, 0.441, 18.786], [3.359, 4.787, 14.317], [5.101, 5.015, 16.645], [0.277, 6.232, 17.539], [6.378, 7.487, 16.279], [10.39, 4.251, 15.84], [2.479, 7.317, 19.033]]}, "structure_after_r2SCAN": {"cell_angstrom": [10.5, 10.5, 30.0], "elements": "O O Si O O O O Si Si O O Si O O O Si O O Si Si Si O O Si O O O Si O O Si Si O O O O O Si Si O O O Si Si O O Si O O Si O O O O O O O O O Si O Si Si O O O O Si Si O O Si Hf O O O Hf Hf O O O Hf O Hf O Hf Hf O O Hf Hf O O O O Hf O O O O Hf Hf O Hf Hf O O O O O O O O O Hf Hf Hf Hf O O O O O Hf O O Hf O O O O Hf O O O Hf Hf O O O Hf O O O V O O O O Pa O O O O O O Pa O O Pa Pa Pa V O Pa O O O O O O O", "tags": "1000101110101100011011011111001100111011010100010001010111100101000010001122121211112122222221222112121221121122111212221221111111121222112212211111111111111111111111111111", "positions_angstrom": [[8.716, 1.386, 11.235], [0.514, 7.755, 8.137], [7.578, 5.099, 6.176], [5.448, 2.96, 7.53], [0.031, 10.053, 10.945], [6.96, 9.418, 5.959], [6.422, 3.211, 14.357], [7.842, 0.239, 11.983], [3.408, 0.071, 9.564], [1.35, 4.02, 5.591], [3.216, 0.934, 13.86], [0.034, 3.964, 6.576], [2.887, 0.379, 11.059], [3.374, 7.513, 14.672], [3.249, 5.728, 5.822], [6.077, 6.374, 8.43], [7.47, 6.648, 5.602], [9.687, 6.353, 9.709], [9.996, 0.971, 10.315], [3.808, 7.034, 6.586], [5.483, 2.952, 11.043], [6.787, 3.897, 11.193], [5.039, 7.69, 5.757], [7.217, 7.114, 15.53], [0.11, 5.25, 11.818], [8.345, 9.417, 17.516], [5.909, 1.511, 10.502], [0.248, 5.967, 15.972], [6.71, 7.757, 7.863], [0.316, 5.029, 7.767], [6.151, 0.067, 9.799], [2.284, 6.458, 14.05], [4.504, 6.445, 7.96], [2.979, 3.756, 7.663], [6.752, 10.622, 15.853], [4.779, 9.727, 9.715], [6.743, 0.87, 12.982], [4.164, 3.02, 8.487], [9.553, 6.388, 11.326], [4.534, 7.848, 18.396], [4.05, 3.232, 5.339], [1.77, 5.989, 9.843], [5.555, 2.891, 5.924], [10.262, 9.298, 12.376], [9.461, 0.794, 8.77], [3.743, 1.508, 8.895], [9.966, 0.881, 7.24], [7.184, 9.824, 10.795], [0.534, 10.145, 6.928], [2.902, 4.169, 6.072], [2.411, 9.718, 8.667], [6.202, 6.276, 9.993], [6.595, 4.036, 5.412], [4.636, 2.749, 12.453], [0.008, 2.388, 6.964], [10.108, 7.743, 12.009], [5.323, 5.645, 12.296], [2.394, 4.054, 11.628], [0.839, 9.702, 13.521], [0.559, 6.25, 8.778], [9.084, 4.483, 6.01], [6.626, 5.517, 11.33], [1.488, 8.949, 7.581], [4.543, 3.684, 9.913], [8.576, 0.774, 6.43], [6.12, 1.372, 5.748], [6.996, 5.216, 7.711], [7.029, 0.372, 6.685], [1.669, 5.461, 11.394], [2.605, 8.134, 6.696], [6.599, 0.377, 8.309], [6.583, 7.89, 6.238], [8.889, 0.665, 20.189], [-0.614, 6.081, 20.019], [5.746, 5.979, 24.34], [0.827, 0.731, 22.534], [0.91, 2.402, 18.938], [1.938, 9.478, 22.816], [7.437, 2.587, 20.609], [8.604, 4.23, 22.336], [2.246, 0.76, 18.828], [8.457, 4.169, 16.953], [8.349, 8.195, 15.164], [8.743, 4.256, 20.259], [3.304, 2.481, 24.304], [3.021, 3.928, 16.713], [-0.649, 0.728, 23.921], [3.357, 0.732, 22.34], [8.552, 2.481, 24.296], [1.941, 2.481, 22.825], [7.188, 5.979, 22.812], [8.551, 5.984, 24.292], [5.747, 9.474, 24.341], [1.651, 2.417, 16.813], [0.495, 2.479, 24.348], [4.602, 0.726, 23.925], [3.354, 4.228, 22.341], [7.466, 9.478, 20.651], [7.286, 4.451, 18.78], [6.073, 4.227, 22.533], [0.926, 5.94, 18.741], [4.601, 7.726, 23.918], [6.619, 6.266, 14.339], [4.602, 4.227, 23.926], [7.19, 2.478, 22.818], [7.506, 5.944, 20.804], [4.623, 5.919, 20.069], [0.824, 4.229, 22.535], [4.179, 2.869, 15.451], [4.735, 9.485, 20.276], [8.601, 7.728, 22.329], [6.074, 0.728, 22.531], [7.399, 0.796, 18.873], [5.259, 9.346, 13.876], [6.239, 2.497, 18.847], [-0.651, 4.229, 23.924], [3.4, 7.741, 20.171], [1.938, 5.981, 22.818], [0.493, 5.982, 24.342], [8.605, 0.733, 22.333], [4.577, 3.87, 18.323], [3.352, 7.726, 22.334], [5.746, 2.475, 24.344], [3.652, 0.761, 20.244], [2.184, 2.486, 20.672], [-0.585, 3.984, 18.383], [1.018, 9.642, 18.753], [2.206, 9.478, 20.64], [-0.534, 2.504, 20.448], [2.117, 4.187, 18.775], [0.819, 6.755, 14.68], [-0.651, 7.728, 23.916], [-0.576, 9.206, 19.998], [0.82, 7.729, 22.524], [3.304, 9.477, 24.291], [7.188, 9.478, 22.81], [3.542, 4.146, 20.256], [-0.281, 0.787, 18.625], [6.072, 7.728, 22.523], [0.496, 9.476, 24.341], [8.549, 7.666, 20.271], [8.553, 9.48, 24.286], [3.302, 5.982, 24.296], [4.756, 2.503, 20.462], [8.295, 9.858, 15.923], [7.174, 2.72, 17.009], [1.6, 5.396, 16.744], [7.495, 5.978, 16.701], [9.55, 0.439, 15.564], [5.11, 4.736, 14.172], [2.304, 6.552, 12.438], [7.076, 7.624, 18.842], [0.693, 2.024, 10.57], [1.216, 9.701, 16.742], [0.881, 2.004, 13.809], [2.164, 5.966, 20.654], [1.273, 0.564, 15.229], [4.024, 9.996, 16.02], [8.044, 6.103, 11.814], [5.674, 6.0, 18.163], [2.198, 2.024, 12.13], [6.112, 9.558, 18.553], [4.589, 8.678, 15.196], [8.8, 9.821, 12.897], [5.32, 1.297, 14.41], [4.947, 0.851, 18.499], [2.856, 4.97, 14.488], [4.666, 5.444, 16.378], [-0.322, 6.746, 17.287], [5.963, 7.961, 16.247], [9.746, 4.77, 15.551], [1.872, 7.718, 18.78]]}, "run_times": ["melt and quench of 2 cells with the learned potential PET-MAD, 64 runs (172 atoms): 1,989 to 6,439 s each on 4 vCPUs (AMD EPYC, Intel Xeon).", "r²SCAN relaxation, 128 runs (172 atoms): 423 to 2,079 s each on 16 vCPUs (AMD EPYC, Intel Xeon).", "HSE06 single point, 4 runs (172 atoms): 623 to 1,666 s each on 16 vCPUs (AMD EPYC, Intel Xeon)."]}